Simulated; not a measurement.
{"formula": "Ga3AsTeSe2", "space_group": "Cm", "property": "dielectric response", "method": {"name": "r²SCAN perturbation theory for the field, and r²SCAN+rVV10 finite displacements for the vibrations, at 0 K", "program": "dft", "known_error": "In our tests against measurements, in r²SCAN, electronic permittivities of main-group and closed-shell compounds were typically 4% too high (65 crystals), and static ones under 20 were 4% off (85, mostly measured at room temperature)."}, "notes": ["In our tests on crystals that have gaps under 1.5 eV and no Pb or Bi, the electronic permittivity was up to 40% off.", "The indices and the reflectance, at normal incidence, hold well below the gap and above the vibrations, and the polarisability is by Clausius and Mossotti's relation. A single permittivity is a mean over directions, and the single index and the reflectance follow from the mean electronic permittivity. The principal indices are listed lowest first, and the birefringence is their spread.", "Tensors have x along a and y in the plane of a and b, and a Born tensor is that of the atom at its site's listed position, with a row for each direction of the field. An element's sites are numbered in the structure's order.", "The listed frequencies are harmonic, at Γ and transverse, with each degenerate set given once. Stability away from Γ wasn't calculated.", "The static permittivity is for a cell that keeps its shape, so it leaves out any part from a piezoelectric strain.", "The values leave out spin–orbit coupling."], "caution": "Some of these results are doubtful; see the notes after them.", "structure": {"cell": {"a": 13.237, "b": 3.976, "c": 6.844, "beta": 98.49}, "sites": [["Ga", "2a", 0, 0, 0], ["Ga", "2a", 0.2351, 0, 0.7787], ["Ga", "2a", 0.4878, 0, 0.5057], ["As", "2a", 0.4241, 0, 0.8233], ["Te", "2a", 0.6863, 0, 0.53], ["Se", "2a", 0.1786, 0, 0.0853], ["Se", "2a", 0.9208, 0, 0.3093]], "relaxed_in": "r²SCAN+rVV10", "starting_structure": "a calculated one, made by putting other elements into a structure from the Materials Project or the Crystallography Open Database and relaxing it with the learned potential PET-OMat"}, "values": {"static_permittivity": 12.2, "electronic_permittivity": 8.96, "ionic_permittivity": 3.21, "refractive_index": 2.99, "principal_refractive_indices": [2.935, 3.005, 3.04], "birefringence": 0.105, "reflectance_below_the_gap": 0.249, "electronic_polarisability_Å3_per_formula_unit": 30.9, "static_permittivity_tensor": [[11.2, 0, -0.2], [0, 13.9, 0], [-0.2, 0, 11.4]], "electronic_permittivity_tensor": [[8.74, 0, -0.19], [0, 9.24, 0], [-0.19, 0, 8.91]], "born_charges_e": [{"site": "Ga1", "mean": 2.46, "tensor": [[2.1, 0, 0.61], [0, 2.64, 0], [-0.49, 0, 2.64]]}, {"site": "Ga2", "mean": 2.43, "tensor": [[2.79, 0, -0.19], [0, 2.46, 0], [-0.12, 0, 2.05]]}, {"site": "Ga3", "mean": 2.43, "tensor": [[2.27, 0, -0.58], [0, 2.65, 0], [0.35, 0, 2.36]]}, {"site": "As", "mean": -1.86, "tensor": [[-1.61, 0, -0.06], [0, -2.17, 0], [0.06, 0, -1.79]]}, {"site": "Te", "mean": -1.42, "tensor": [[-1.72, 0, -0.31], [0, -2.02, 0], [-0.63, 0, -0.52]]}, {"site": "Se1", "mean": -1.87, "tensor": [[-2.72, 0, 0.09], [0, -0.88, 0], [0.5, 0, -1.99]]}, {"site": "Se2", "mean": -2.18, "tensor": [[-1.11, 0, 0.46], [0, -2.68, 0], [0.33, 0, -2.76]]}], "infrared_active_frequencies_cm-1": [44, 54, 62, 77, 85, 113, 141, 171, 181, 185, 197, 203, 229, 239, 247, 253, 279, 289], "permittivity_that_each_adds": [0.41, 0.03, 0.11, 0.03, 0.01, 0.16, 0.14, 0.06, 0.41, 0.04, 0.29, 0.33, 0.27, 0.03, 0.3, 0.15, 0.31, 0.11], "other_optical_frequencies_cm-1": [], "highest_polar_longitudinal_frequency_cm-1": 297}, "ground_state": {"method": "r²SCAN+rVV10", "program": "dft", "energy_above_hull_meV_per_atom": 27, "magnetic_order": "none"}, "notes_on_the_results": {"notes": ["The least direct gap is only 0.45 eV in r²SCAN+rVV10, whose gaps are usually too narrow, so the electronic permittivity and the figures that grow with it may be too large. In our tests r²SCAN's ε∞ was 7% above measurement in GaAs, but 29% in Cu₂O, whose band edge has d states.", "Of the 3.21 that the ions add to the mean permittivity, 0.41 comes from the vibration at 44 cm⁻¹ (kinetic energy 66% Se and 20% Ga), 0.41 from that at 181 cm⁻¹ (62% Ga and 37% Te) and 0.33 from that at 203 cm⁻¹ (60% Ga and 39% Se). The polar vibrations' mean frequency, weighted by what each adds and taken over inverse squares, is 99 cm⁻¹.", "The lowest optical vibration's kinetic energy is 66% Se and 20% Ga, and the highest one's 66% Ga and 28% Se.", "The remaining notes are on the crystal's structure and ground state.", "In r²SCAN+rVV10, a gap as narrow as this crystal's is often half the real one, or less."]}, "run_times": {"this_property": ["r²SCAN+rVV10 finite-difference Γ-point phonons with their ground state (7 atoms, 240 k-points): 11 s on one H100 GPU.", "r²SCAN DFPT permittivity and Born charges with their ground state (7 atoms, 240 k-points, further k-points of its own for the field's response): 51 s on 16 vCPUs (AMD EPYC).", "Together these used 14 vCPU-minutes and 11 s of an H100."]}}